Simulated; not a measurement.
{"film": "hydrogenated amorphous silicon nitride (SiN:H) with 20% H", "guest": "Ge", "method": "Plane-wave PAW DFT in our DFT code, at Γ, in fixed periodic cells with one added atom of the guest. Many starts were proposed by a learned potential, and r²SCAN found every structure here, with a cutoff of 330 eV, coarse grids and a held total spin. Energies are single points at those structures, with a free spin and the program's search for lower electronic states, in r²SCAN, r²SCAN+rVV10 and PBEsol at 570 eV, and in HSE06 and DD-PBE0 at 510 eV. (The cutoffs are smooth, and the program's warnings quote their upper ends, 10% higher.) Another method may prefer another site, spin or path than r²SCAN's. DD-PBE0 is PBE0 with 1/ε∞ of exact exchange, here 0.28. A full shell with a wide gap was tested for a magnetic state only in r²SCAN. There is no spin–orbit coupling, and no thermal or zero-point term. A cell's highest filled and lowest empty Kohn–Sham levels are given where they lie at the guest, shifted for its images, which can put them outside the gap.", "cells": "The film is modelled by 5 periodic cells, with no surface, which were chosen from 12 for a low energy and a wide gap. Each was built from chosen groups, with no dangling bond, by Wooten, Winer and Weaire's bond switching on our own rough springs, at a chosen 2.5 g/cm³, so its chemistry is assumed, and a deposited film has more defects. The learned potential PET-MAD-S 1.6 then relaxed each, with or without a brief anneal, and kept whichever of 40 or more local disturbances lowered it, and r²SCAN+rVV10 relaxed it to zero stress. This record uses 4 of them. Once relaxed, the fourth has one twofold N.", "check_against_measurements": "We found no measured energy of solution or charge level to check these against. Ten ions' bonds in silica, two silicate glasses and As₂Se₃ were a mean of 3.7% from those in X-ray absorption, and mostly too long, which missed our mark of 3%. The measured ions have compensating charges nearby, which these lack, and six are in a glass of another composition.", "known_errors": "Cells scatter by a median 0.14 eV, and in 10 trials another seed's first search moved the stablest energy by a mean of 0.15 eV (each about 6% of a typical one), and at worst by 0.65 eV. In cells four times as large, 9 energies at charge +1 moved by a mean of 0.02 eV (about 1%), 16 at +2 by 0.10 eV (2%), and 10 at higher charges by 0.25 eV (5%), and at worst by 0.53 eV. About a tenth of charged sites have a potential that is centred away from the guest, and can be further off. VASP's r²SCAN, at the same structures, differed from 21 energies of solution by a mean of 0.04 eV (1.5%). A search twice as hard found a site over 0.1 eV lower for 16 of 81 charges, and ended that much higher for 3. Real films have rarer and deeper sites, and other defects, than a few small cells do, and their density may differ.", "film_alone": {"atoms_in_a_cell": {"Si": 44, "N": 62, "H": 26}, "density_g_per_cm3": 2.55, "r²SCAN_permittivity_at_Γ_as_a_median_of_three_cells": {"static": 6.71, "optical": 3.53}, "gap_at_Γ_eV": {"r²SCAN": 4.3, "r²SCAN+rVV10": 4.19, "PBEsol": 3.71, "HSE06": 5.17, "DD-PBE0": 6.19}, "flaws_summed_over_these_cells": {"N with 4 bonds": 1, "N with 2 bonds": 1}}, "definitions": "An energy of solution is that of moving one atom from its own crystal (diamond-type Ge, relaxed in each semilocal method on a dense mesh), or from the vacuum, to the lowest site found in a cell. Any electrons go to or from the middle of that method's gap. A real contact sets another Fermi level, and each eV higher adds the charge × 1 eV, so a negative energy needn't mean that the metal dissolves. A charge is the whole cell's, and needn't be the guest's oxidation state. Its images are corrected by Kumagai and Oba's scheme. Charges from 0 to +4 were tried. A learned potential relaxed over 100 starts in a cell, in its voids and its bonds, and at each charge r²SCAN relaxed the lowest few and some others. The guest replaces no atom, so a slow reaction with the film could end lower. A charge has values only if r²SCAN leaves no loose electron, hole or spin in the film in at least half of the cells, though the film's own bonds may take up or give a pair of electrons. A level under 0 or over the gap lies in a band. Two of the film's atoms count as bonded up to 0.33 Å over their covalent radii's sum, unless both are Si, Ge, B or P and they share two or more N, O or C neighbours. A bond is listed as broken or made only if their distance also changes by over 0.5 Å, and a metal's contacts with metals, Si or Ge aren't listed.", "stablest_charge_at_mid-gap": {"r²SCAN": "0", "r²SCAN+rVV10": "0", "PBEsol": "0", "HSE06": "0", "DD-PBE0": "0"}, "its_mean_energy_of_solution_eV": {"from_its_crystal": {"r²SCAN": 1.41, "r²SCAN+rVV10": 1.24, "PBEsol": 1.29}, "from_the_free_atom": {"r²SCAN": -2.47, "r²SCAN+rVV10": -2.82, "PBEsol": -2.86, "HSE06": -2.18, "DD-PBE0": -2.2}}, "references'_moments_μB": {"the_free_atom": 2.0}, "mean_charge_levels_over_the_valence_edge_eV": {"r²SCAN": {"+4/+2": -0.67, "+2/0": 1.22}, "r²SCAN+rVV10": {"+4/+2": -0.67, "+2/0": 1.21}, "PBEsol": {"+4/+2": -0.65, "+2/0": 1.1}, "HSE06": {"+4/+2": 0.01, "+2/0": 1.92}, "DD-PBE0": {"+4/+2": 0.53, "+2/0": 2.46}}, "methods_agree_on": {"the_stablest_charge": true, "the_sign_from_its_crystal": true, "the_sign_from_the_free_atom": true}, "by_charge": {"0": {"mean_from_its_crystal_eV": {"r²SCAN": 1.41, "r²SCAN+rVV10": 1.24, "PBEsol": 1.29}, "mean_from_the_free_atom_eV": {"r²SCAN": -2.47, "r²SCAN+rVV10": -2.82, "PBEsol": -2.86, "HSE06": -2.18, "DD-PBE0": -2.2}, "r²SCAN_lowest_sites": {"cell 1": {"from_its_crystal_eV": 1.35, "film's_bonds_changed": {"broken": {"Si–H": 2}}, "neighbours_Å": "H 1.53, H 1.54, Si 2.32, Si 2.40", "guest's_Bader_charge_e": 0.31, "cell's_moment_μB": 0, "atoms_within_3.6_Å_of_the_guest_xyz": "H -0.91 0.29 1.20; H -0.92 -0.25 -1.20; Si 1.34 -1.87 0.31; Si 1.61 1.77 0.16; H -2.11 1.04 -0.96; H 1.06 0.12 -2.36; H 0.95 -1.09 2.54; N 1.90 1.33 1.80; N 1.69 -2.32 -1.34; N 2.81 -1.28 1.04; Si 1.92 -1.06 -2.51; N 0.81 3.28 -0.03; N -3.02 1.47 -0.84; H -2.93 0.04 2.05; N 0.81 -3.27 1.25"}, "cell 2": {"from_its_crystal_eV": 1.85, "film's_bonds_changed": {"broken": {"N–H": 1}}, "neighbours_Å": "H 1.57, N 2.02, N 2.20", "guest's_Bader_charge_e": 0.94, "cell's_moment_μB": 0, "highest_filled_level": {"over_the_film's_valence_edge_eV": 0.6, "share_on_the_guest": 0.33}, "atoms_within_3.6_Å_of_the_guest_xyz": "H -0.12 -1.39 0.73; N -0.31 1.09 1.67; N 2.03 0.39 0.76; H -1.21 1.62 -1.83; Si 1.27 1.69 1.81; H -2.44 -0.23 1.43; H 1.23 1.62 -1.99; Si -1.49 0.22 2.48; N -1.59 -1.71 -1.83; H -2.28 -1.61 -1.08; Si 2.87 0.68 -0.74; N 2.07 1.97 -1.54; Si 2.76 -0.90 1.70; N 2.77 -0.83 -1.74; N -1.55 1.34 -2.75; N 2.59 -2.33 0.69; Si -1.88 -0.39 -3.00"}, "cell 3": {"from_its_crystal_eV": 1.52, "film's_bonds_changed": {"broken": {"Si–N": 1, "N–H": 1}, "made": {"Si–H": 1}}, "neighbours_Å": "N 1.94, N 1.96", "guest's_Bader_charge_e": 1.15, "cell's_moment_μB": 0, "lowest_empty_level": {"over_the_film's_valence_edge_eV": 3.51, "share_on_the_guest": 0.46}, "atoms_within_3.6_Å_of_the_guest_xyz": "N 1.47 -0.52 1.15; N 1.08 -0.98 -1.30; H 2.09 1.48 0.08; Si 2.31 -1.19 -0.16; H -0.14 0.76 -2.50; N -0.84 -1.11 2.36; H -2.14 0.38 -1.79; Si 1.03 -0.06 -2.70; Si 0.91 -1.24 2.54; N 0.21 2.75 1.32; N -1.90 2.58 -0.34; Si -1.65 -2.35 1.49; N -2.77 -1.69 0.24; Si 1.90 2.39 1.21; N -2.78 0.79 1.69; Si -0.48 3.43 -0.04; Si -2.31 1.84 -1.84; Si -1.74 0.27 3.02; H -1.78 -1.56 -2.65"}, "cell 4": {"from_its_crystal_eV": 0.93, "film's_bonds_changed": {"broken": {"N–H": 1}}, "neighbours_Å": "H 1.60, N 2.03, N 2.04", "guest's_Bader_charge_e": 0.98, "cell's_moment_μB": 0, "highest_filled_level": {"over_the_film's_valence_edge_eV": 0.67, "share_on_the_guest": 0.37}, "atoms_within_3.6_Å_of_the_guest_xyz": "H -0.96 -0.78 -1.01; N 0.29 -1.59 1.23; N 1.63 -0.52 -1.12; H 0.40 2.13 -0.97; Si 1.23 -2.72 0.27; Si 0.26 -0.98 2.83; Si 3.01 -0.59 -0.08; H -1.67 -2.26 -1.37; N 3.00 0.65 1.07; Si 1.51 -1.65 -2.38; H -1.45 1.27 -2.70; H -3.26 0.56 -0.16; N -2.94 1.47 -0.46; N 0.43 3.09 -1.33; N -1.34 -0.28 3.18; N 1.44 0.30 3.22"}}}, "+1": {"mean_from_its_crystal_eV": {"r²SCAN": 2.71, "r²SCAN+rVV10": 2.47, "PBEsol": 2.41}, "mean_from_the_free_atom_eV": {"r²SCAN": -1.16, "r²SCAN+rVV10": -1.58, "PBEsol": -1.74, "HSE06": -1.12, "DD-PBE0": -1.15}, "r²SCAN_lowest_sites": {"cell 1": {"from_its_crystal_eV": 3.09, "charge_correction_in_that_eV": 0.24, "film's_bonds_changed": {"broken": {"Si–H": 1}}, "neighbours_Å": "H 1.54, N 2.02, Si 2.53", "guest's_Bader_charge_e": 0.72, "cell's_moment_μB": 1.0, "guest's_Hirshfeld_moment_μB": 0.54, "highest_filled_level": {"over_the_film's_valence_edge_eV": -0.08, "share_on_the_guest": 0.38}, "lowest_empty_level": {"over_the_film's_valence_edge_eV": 1.32, "share_on_the_guest": 0.44}, "atoms_within_3.6_Å_of_the_guest_xyz": "H 0.69 0.03 -1.38; N -1.57 1.13 -0.59; Si 1.35 1.10 1.84; H 0.09 2.73 0.72; Si -1.37 2.50 0.74; H -0.31 -0.82 2.88; H -0.99 -1.85 -2.17; H 1.93 -2.34 -0.06; N -1.09 -2.58 -1.47; N 2.40 -0.25 2.10; Si -1.44 1.95 -2.20; Si -3.24 0.20 -0.77; N 3.26 -0.33 -0.65; H 1.62 2.05 -2.08; N 1.86 -2.60 -1.04; N 0.31 -1.61 3.02; H -0.16 2.70 -2.18; N -3.27 -1.41 -0.13"}, "cell 2": {"from_its_crystal_eV": 2.97, "charge_correction_in_that_eV": 0.24, "film's_bonds_changed": "none", "neighbours_Å": "N 2.10, N 2.14", "guest's_Bader_charge_e": 0.64, "cell's_moment_μB": 1.0, "guest's_Hirshfeld_moment_μB": 0.6, "highest_filled_level": {"over_the_film's_valence_edge_eV": 1.19, "share_on_the_guest": 0.53}, "lowest_empty_level": {"over_the_film's_valence_edge_eV": 2.79, "share_on_the_guest": 0.46}, "atoms_within_3.6_Å_of_the_guest_xyz": "N -1.21 -1.26 1.16; N -1.87 0.96 -0.39; H -1.87 -0.67 1.66; H 1.65 1.53 1.37; H -2.54 0.63 0.30; H 1.25 1.41 -1.99; H 1.13 -2.71 0.21; N 0.44 2.00 -2.12; Si -1.99 -2.21 -0.17; H -0.82 -2.83 -0.80; Si -2.40 0.23 -1.91; H 0.03 0.90 3.01; N 1.22 -1.49 2.51; N 1.23 2.06 2.12; Si -1.79 2.68 0.05; H -0.62 -0.72 -3.10; N -0.19 3.30 0.10; Si -0.39 -2.16 2.54; N -1.25 0.07 -3.14; Si 2.11 -2.33 1.26; H 3.01 -1.51 -0.58; N -2.91 -1.35 -1.45; N 3.24 -1.38 0.40"}, "cell 3": {"from_its_crystal_eV": 2.83, "charge_correction_in_that_eV": 0.24, "film's_bonds_changed": "none", "neighbours_Å": "N 2.11, N 2.32", "guest's_Bader_charge_e": 0.62, "cell's_moment_μB": 1.0, "guest's_Hirshfeld_moment_μB": 0.64, "highest_filled_level": {"over_the_film's_valence_edge_eV": 1.17, "share_on_the_guest": 0.56}, "lowest_empty_level": {"over_the_film's_valence_edge_eV": 2.75, "share_on_the_guest": 0.47}, "atoms_within_3.6_Å_of_the_guest_xyz": "N -1.71 1.15 -0.46; H 0.52 0.34 -2.06; N -0.65 -0.54 2.17; H 2.41 0.24 0.48; H -1.43 2.10 -0.23; N -2.81 -1.03 0.55; H 0.64 -2.10 -2.21; Si 0.85 -0.85 -2.93; Si -3.06 0.61 0.61; Si 2.93 -1.14 0.53; Si -2.00 -1.60 1.93; N -2.24 -0.67 -2.26; N 1.92 -2.00 1.73; Si 0.83 -1.33 2.92; Si -1.27 0.97 2.92; Si -2.30 1.15 -2.13; H -0.33 2.08 2.75; N 2.80 -1.91 -1.04; Si -3.01 -1.67 -1.02"}, "cell 4": {"from_its_crystal_eV": 1.96, "charge_correction_in_that_eV": 0.24, "film's_bonds_changed": "none", "neighbours_Å": "N 1.98, N 2.29", "guest's_Bader_charge_e": 0.62, "cell's_moment_μB": 1.0, "guest's_Hirshfeld_moment_μB": 0.65, "highest_filled_level": {"over_the_film's_valence_edge_eV": 1.23, "share_on_the_guest": 0.6}, "lowest_empty_level": {"over_the_film's_valence_edge_eV": 2.86, "share_on_the_guest": 0.49}, "atoms_within_3.6_Å_of_the_guest_xyz": "N 1.65 -0.62 -0.90; N 0.23 -1.74 1.47; H -0.72 -2.11 1.46; H 0.09 2.27 -1.93; H -1.53 0.90 -2.53; Si 3.05 -0.64 0.14; H -1.78 -2.33 -1.14; Si 1.31 -2.84 0.43; Si 1.58 -1.74 -2.19; N -2.90 1.40 -0.26; H -3.26 0.51 0.05; Si 0.33 -1.04 3.13; N 0.41 3.02 -1.33; N 3.04 0.61 1.28"}}}, "+2": {"mean_from_its_crystal_eV": {"r²SCAN": 3.27, "r²SCAN+rVV10": 3.01, "PBEsol": 2.8}, "mean_from_the_free_atom_eV": {"r²SCAN": -0.61, "r²SCAN+rVV10": -1.05, "PBEsol": -1.35, "HSE06": -0.86, "DD-PBE0": -0.93}, "r²SCAN_lowest_sites": {"cell 1": {"from_its_crystal_eV": 3.82, "charge_correction_in_that_eV": 0.88, "film's_bonds_changed": {"broken": {"Si–N": 1}, "made": {"Si–N": 1}}, "neighbours_Å": "N 1.88, N 2.26, N 2.27", "guest's_Bader_charge_e": 1.18, "cell's_moment_μB": 0, "lowest_empty_level": {"over_the_film's_valence_edge_eV": 2.5, "share_on_the_guest": 0.45}, "atoms_within_3.6_Å_of_the_guest_xyz": "N -0.61 1.44 -1.04; N -2.17 -0.57 -0.25; N -0.11 -1.59 -1.62; H 1.50 1.87 0.65; H -0.05 -1.02 -2.46; Si -2.28 1.04 -1.05; H -2.65 -0.74 0.63; H 0.77 0.06 2.80; Si -1.81 -2.04 -1.27; H 2.83 -1.25 -0.19; Si 1.43 -2.52 -1.51; N 1.39 -0.72 2.94; N 2.82 -1.60 -1.15; Si -0.35 2.58 -2.29"}, "cell 2": {"from_its_crystal_eV": 3.62, "charge_correction_in_that_eV": 0.96, "film's_bonds_changed": {"broken": {"N–H": 1}, "made": {"N–H": 1}}, "neighbours_Å": "N 1.84, N 2.15, N 2.30", "guest's_Bader_charge_e": 1.16, "cell's_moment_μB": 0, "lowest_empty_level": {"over_the_film's_valence_edge_eV": 2.4, "share_on_the_guest": 0.42}, "atoms_within_3.6_Å_of_the_guest_xyz": "N 0.11 1.59 -0.92; N -1.33 -0.32 -1.66; N -2.11 0.58 0.73; H -0.90 -0.99 2.17; Si -0.76 1.20 -2.34; H -1.29 -1.16 -2.23; Si -2.79 -0.15 -0.69; H -2.53 0.15 1.55; H 1.36 1.09 2.50; N -0.52 2.88 1.25; H 2.87 1.18 -0.79; Si 0.31 3.17 -0.32; H 2.34 -1.28 -1.97; H -1.09 -3.11 0.35; H 2.66 -1.90 0.60; Si -2.13 2.28 1.21; N -1.59 -1.70 2.42; H 0.79 -3.14 1.37"}, "cell 3": {"from_its_crystal_eV": 2.81, "charge_correction_in_that_eV": 0.76, "film's_bonds_changed": {"broken": {"Si–N": 2}, "made": {"Si–N": 2}}, "neighbours_Å": "N 1.95, H 1.95, N 2.01", "guest's_Bader_charge_e": 1.16, "cell's_moment_μB": 0, "atoms_within_3.6_Å_of_the_guest_xyz": "N -1.40 -0.29 -1.32; H 1.16 0.84 -1.33; N -0.99 1.72 0.31; H -0.42 2.21 0.99; N -2.17 -0.44 1.30; H 1.36 -1.53 -1.69; Si -2.45 -1.12 -0.27; Si 1.56 -0.25 -2.35; N -0.03 0.09 2.95; Si -2.46 1.19 1.33; H 2.77 0.99 1.05; Si -1.06 -0.99 -2.83; Si -1.36 -0.94 2.74; N -1.78 -2.67 0.01; N 0.34 -0.20 -3.55; Si -1.61 3.14 -0.57; N 3.38 -1.12 -0.43"}, "cell 4": {"from_its_crystal_eV": 2.82, "charge_correction_in_that_eV": 0.99, "film's_bonds_changed": "none", "neighbours_Å": "N 1.93, N 2.27, N 2.39", "guest's_Bader_charge_e": 1.18, "cell's_moment_μB": 0, "lowest_empty_level": {"over_the_film's_valence_edge_eV": 2.13, "share_on_the_guest": 0.49}, "atoms_within_3.6_Å_of_the_guest_xyz": "N 1.08 -0.96 -1.28; N -0.30 -1.98 1.07; N 2.22 0.22 0.85; H -1.31 -2.15 0.93; Si 2.51 -1.07 -0.27; H -0.53 1.95 -2.38; N -0.19 2.64 -1.71; Si -0.28 -1.44 2.80; N 0.88 -0.17 3.07; H 1.44 2.70 0.97; Si 2.56 1.92 0.42; Si 0.69 -3.20 0.05; Si 0.98 -2.10 -2.57; N 2.26 -2.63 0.46; Si 2.51 -0.27 2.54"}}}, "+4": {"mean_from_its_crystal_eV": {"r²SCAN": 8.91, "r²SCAN+rVV10": 8.54, "PBEsol": 7.81}, "mean_from_the_free_atom_eV": {"r²SCAN": 5.04, "r²SCAN+rVV10": 4.48, "PBEsol": 3.66, "HSE06": 4.29, "DD-PBE0": 4.2}, "r²SCAN_lowest_sites": {"cell 1": {"from_its_crystal_eV": 8.58, "charge_correction_in_that_eV": 3.09, "film's_bonds_changed": {"broken": {"Si–N": 5}, "made": {"Si–N": 5}}, "neighbours_Å": "N 1.76, N 1.80, N 1.82, N 1.98", "guest's_Bader_charge_e": 2.22, "cell's_moment_μB": 0, "atoms_within_3.6_Å_of_the_guest_xyz": "N 1.71 0.41 -0.05; N -0.68 0.13 -1.66; N -0.16 -1.57 0.90; N -0.70 1.19 1.41; H 0.17 1.32 1.99; H 2.40 -0.17 0.39; N 0.43 2.49 -1.17; Si 1.95 2.03 -0.44; Si -0.10 1.52 -2.46; Si -2.04 -0.83 -2.00; Si -1.23 -2.78 0.16; Si -1.67 0.19 2.54; Si 0.60 -1.74 2.48; N -1.48 -2.42 -1.53; N -3.30 -0.44 -0.91"}, "cell 2": {"from_its_crystal_eV": 9.82, "charge_correction_in_that_eV": 3.95, "film's_bonds_changed": {"broken": {"Si–H": 1}, "made": {"N–H": 1}}, "neighbours_Å": "N 1.93, N 2.06, N 2.07, H 2.11, Si 2.55", "guest's_Bader_charge_e": 1.13, "cell's_moment_μB": 0, "lowest_empty_level": {"over_the_film's_valence_edge_eV": 0.87, "share_on_the_guest": 0.18}, "atoms_within_3.6_Å_of_the_guest_xyz": "N 0.61 -1.03 -1.52; N -1.28 -1.61 0.12; N -1.70 0.99 -0.66; H -0.42 1.81 1.00; Si 2.03 -0.02 1.53; H -2.00 1.73 -0.03; N 2.12 -1.52 0.66; N 1.84 1.80 -0.86; Si -2.68 -0.46 -0.14; Si -0.56 -2.50 -1.28; Si 2.33 -1.39 -1.05; N -0.20 2.80 1.12; N -1.30 -0.86 2.65; Si -1.07 -2.29 1.76; Si 0.26 -0.53 -3.23; N -1.34 0.07 -3.09; Si -1.74 1.58 -2.44; N 1.41 -0.28 3.08; Si 1.37 3.16 0.23; H -0.89 3.34 0.56; Si 1.32 1.96 -2.62"}, "cell 3": {"from_its_crystal_eV": 8.18, "charge_correction_in_that_eV": 3.56, "film's_bonds_changed": {"broken": {"Si–H": 1}, "made": {"Si–N": 2, "N–H": 1}}, "neighbours_Å": "N 1.94, N 2.09, N 2.12", "guest's_Bader_charge_e": 1.19, "cell's_moment_μB": 0, "atoms_within_3.6_Å_of_the_guest_xyz": "N -0.20 1.47 -1.24; N -1.94 0.34 0.68; N -1.33 -0.81 -1.44; H 2.16 -0.39 -0.02; H -0.18 0.74 2.16; H 0.57 1.44 -1.91; H -1.92 0.47 1.69; Si -2.31 -1.33 0.18; Si -1.63 0.76 -2.21; N 1.87 1.99 1.12; H 0.73 -2.33 1.73; N -1.24 -2.71 0.51; N 3.11 -0.05 0.16; H 1.33 -2.34 -1.65; N 1.07 -1.82 -2.49; H 1.33 2.39 1.88; Si -0.57 3.14 -0.97; Si -2.86 1.79 0.05; Si -0.69 -1.79 -2.78; Si 0.35 0.18 3.40; N -1.73 3.07 0.30; Si 2.94 0.84 1.82"}, "cell 4": {"from_its_crystal_eV": 9.07, "charge_correction_in_that_eV": 3.64, "film's_bonds_changed": {"broken": {"Si–H": 1}, "made": {"Si–N": 1}}, "neighbours_Å": "H 1.53, N 1.99, N 2.00, N 2.04, N 2.11", "guest's_Bader_charge_e": 1.88, "cell's_moment_μB": 0, "lowest_empty_level": {"over_the_film's_valence_edge_eV": 0.53, "share_on_the_guest": 0.3}, "atoms_within_3.6_Å_of_the_guest_xyz": "H -0.35 -0.03 -1.49; N 0.78 -1.72 0.62; N 0.47 0.56 1.86; N -1.58 -1.16 0.58; N 1.25 1.69 -0.19; H -2.34 -1.07 -0.10; H 1.75 -2.01 0.38; Si 0.87 -1.10 2.31; Si -0.70 -2.70 0.32; Si 2.00 1.51 1.41; H -0.97 2.63 1.02; Si 0.15 3.05 0.20; Si -0.80 1.26 3.03; Si -2.56 -1.00 2.13; N -0.88 -3.10 -1.37; N -2.36 0.68 2.51; N -0.47 -1.46 3.23"}}}}, "charges_with_no_value": {"+3": "In r²SCAN a hole lies in the film, or in a new bond between its anions, in most or all of the cells."}, "doubts": ["Some of these results are doubtful; see the notes after them."], "notes_on_the_results": {"doubts": ["No lower charge than the stablest was tried.", "At charge 0 in cell 4, the guest binds to or undoes a flaw of the cell's own (N with 2 bonds), which may hold some of the charge, and may be rarer in a real film.", "At charge +1 in cell 4, the guest binds to or undoes a flaw of the cell's own (N with 2 bonds), which may hold some of the charge, and may be rarer in a real film.", "At charge +2 in cell 4, the guest binds to or undoes a flaw of the cell's own (N with 2 bonds), which may hold some of the charge, and may be rarer in a real film.", "At charge +4 in cell 4, the guest binds to or undoes a flaw of the cell's own (N with 2 bonds), which may hold some of the charge, and may be rarer in a real film."]}, "run_times": ["the guest's starting places, by geometry alone, 4 runs: 17 to 20 s each on 4 vCPUs (AMD EPYC).", "relaxations with a learned potential, and not DFT, 40 runs (133 atoms): 3 to 26 s each on one shared H100.", "relaxations at each charge, in r²SCAN at the searches' cutoff, in our DFT code, 4 runs (133 atoms): 1,868 to 2,453 s each on 8 vCPUs (AMD EPYC).", "single points in r²SCAN, then r²SCAN+rVV10, then PBEsol, with the search for lower states, in our DFT code, 20 runs (132 to 133 atoms): 40 to 280 s each on 8 vCPUs (AMD EPYC, AMD EPYC 9755, Intel Xeon).", "single points in HSE06, then DD-PBE0, with the search for lower states, in our DFT code, 8 runs (132 to 133 atoms): 12 to 24 s each on one H200.", "relaxations at each charge, in r²SCAN at the searches' cutoff, in our DFT code, 2 runs (133 atoms): 491 to 866 s each on 4 vCPUs (Intel Xeon).", "single points in HSE06, then DD-PBE0, with the search for lower states, in our DFT code, 8 runs (133 atoms): 15 to 46 s each on one H100.", "relaxations of the film with the guest taken out, in r²SCAN at the searches' cutoff, in our DFT code, 4 runs (132 atoms): 215 to 1,304 s each on 4 vCPUs (AMD EPYC, Intel Xeon).", "single points in r²SCAN, with the search for lower states, in our DFT code, 4 runs (132 atoms): 61 to 258 s each on 8 vCPUs (AMD EPYC, AMD EPYC 9755).", "single points in HSE06, then DD-PBE0, with the search for lower states, in our DFT code, 4 runs (133 atoms): 142 to 670 s each on 16 vCPUs (AMD EPYC, Intel Xeon).", "the free atom in r²SCAN, in our DFT code (1 atoms): 193 s on 8 vCPUs (AMD EPYC).", "the free atom in r²SCAN+rVV10, in our DFT code (1 atoms): 156 s on 8 vCPUs (AMD EPYC).", "the free atom in PBEsol, in our DFT code (1 atoms): 48 s on 8 vCPUs (AMD EPYC).", "the free atom in HSE06, in our DFT code (1 atoms): 116 s on 8 vCPUs (AMD EPYC).", "the free atom in DD-PBE0, in our DFT code (1 atoms): 142 s on 8 vCPUs (AMD EPYC).", "the guest's own crystal, relaxed in r²SCAN, in our DFT code (2 atoms): 9 s on 8 vCPUs (AMD EPYC).", "the guest's own crystal, relaxed in r²SCAN+rVV10, in our DFT code (2 atoms): 16 s on 8 vCPUs (AMD EPYC).", "the guest's own crystal, relaxed in PBEsol, in our DFT code (2 atoms): 8 s on 8 vCPUs (AMD EPYC)."]}